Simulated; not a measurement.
{"formula": "MgTeO4", "space_group": "P2/c", "property": "lattice thermal conductivity", "of": {"temperature_K": 600}, "method": {"name": "the phonons' Boltzmann equation with three-phonon, four-phonon and isotope scattering, and wave-like tunnelling between branches, on forces from r²SCAN", "program": "The DFT code, phono3py 4.13 and FourPhonon 1.3, with our own scripts for the force constants", "known_error": "In our test of r²SCAN near 300 K on 44 crystals that are bonded in three dimensions, it lay typically 13% above single crystals' measured values and 50% above polycrystals', and one in ten was off by a factor of 2."}, "notes": ["The crystal is taken as perfectly ordered, and any mixing of its elements on one kind of site, as in a solid solution, would usually lower the conductivity, and greatly if their masses differ widely.", "The conductivity is a mean over directions, for the perfect lattice as it is at 0 K, whether or not that survives to this temperature.", "The force constants were fitted to the forces in 118 randomly displaced supercells, with Born charges found by perturbation theory with r²SCAN.", "The strongest bonds set the cubic forces' share, which says little of a loosely held atom.", "The carriers' medians are weighted by the heat that each mode carries, and that of the free path needn't be the product of the other two. These medians follow whichever modes still carry the heat, so more scattering can raise them.", "Branches are counted from the lowest at each wavevector.", "The phonons' mesh has 729 wavevectors, and a listed mode's share of the heat is that of all its equivalent wavevectors together. The modes nearest Γ also stand for the longer waves that the mesh misses, so their shares, and those of the lowest frequencies, depend on the mesh.", "Tunnelling between branches is in the conductivity, and is left out of the shares of the heat and of the medians.", "An element's sites are numbered in the order in which the structure lists them.", "Wavevectors q are in the reciprocal axes of the conventional cell.", "The values leave out spin–orbit coupling.", "The remaining notes are on the crystal's structure and ground state.", "The gap in r²SCAN is typically 20 to 30% too narrow, by our tests."], "values": {"conductivity_W_per_m_K": 6.0, "conductivity_by_axis_W_per_m_K": {"a": 5.5, "b": 4.9, "c": 7.3}, "principal_conductivities_W_per_m_K": [4.9, 5.1, 7.9], "isotopically_pure_conductivity_W_per_m_K": 6.0, "conductivity_in_100_nm_grains_W_per_m_K": 4.5, "conductivity_by_axis_within_one_100_nm_grain_W_per_m_K": {"a": 4.0, "b": 3.8, "c": 5.5}, "frequency_below_which_heat_is_carried_in_100_nm_grains_cm-1": {"50%": 105, "90%": 377}, "percent_of_heat_by_the_lowest_three_branches_in_100_nm_grains": 68, "lattice_thermal_diffusivity_mm2_per_s": 1.7, "isochoric_heat_capacity_MJ_per_m3_K": 3.41, "heat_carriers": {"median_free_path_nm": 20, "median_speed_km_per_s": 3.4, "median_lifetime_ps": 5.5, "percent_of_heat_capacity_that_carries_half_the_heat": 0.89}, "frequency_below_which_heat_is_carried_cm-1": {"50%": 87, "90%": 312}, "percent_of_heat_by_frequency_cm-1": {"0 to 50": 20, "50 to 100": 39, "100 to 150": 17, "150 to 200": 3, "200 to 250": 5, "250 to 300": 5, "300 to 350": 2, "350 to 400": 2, "400 to 450": 1, "450 to 500": 1, "over 500": 4}, "percent_of_heat_by_branch": {"1": 28, "2": 21, "3": 27, "4": 2, "5": 1, "6": 1, "7 to 36": 19}, "modes_that_carry_the_most_heat": [{"branch": 3, "at": "q = (1/9, 0, 0)", "equivalent_wavevectors": 2, "frequency_cm-1": 51, "speed_km_per_s": 6.6, "lifetime_ps": 27, "percent_of_heat": 3.8}, {"branch": 3, "at": "q = (0, 0, 1/9)", "equivalent_wavevectors": 2, "frequency_cm-1": 55, "speed_km_per_s": 7.5, "lifetime_ps": 22, "percent_of_heat": 3.6}, {"branch": 1, "at": "q = (1/9, 1/9, 0)", "equivalent_wavevectors": 4, "frequency_cm-1": 35, "speed_km_per_s": 3.4, "lifetime_ps": 58, "percent_of_heat": 3.3}, {"branch": 3, "at": "q = (0, 1/9, 1/9)", "equivalent_wavevectors": 4, "frequency_cm-1": 68, "speed_km_per_s": 6.7, "lifetime_ps": 11, "percent_of_heat": 2.4}, {"branch": 3, "at": "q = (0, 1/9, 0)", "equivalent_wavevectors": 2, "frequency_cm-1": 43, "speed_km_per_s": 6.3, "lifetime_ps": 20, "percent_of_heat": 2.1}, {"branch": 1, "at": "q = (1/9, 0, −1/9)", "equivalent_wavevectors": 2, "frequency_cm-1": 40, "speed_km_per_s": 3.8, "lifetime_ps": 38, "percent_of_heat": 1.4}, {"branch": 2, "at": "q = (1/9, 1/9, −1/9)", "equivalent_wavevectors": 4, "frequency_cm-1": 50, "speed_km_per_s": 4.0, "lifetime_ps": 19, "percent_of_heat": 1.4}, {"branch": 1, "at": "q = (0, 0, 1/9)", "equivalent_wavevectors": 2, "frequency_cm-1": 29, "speed_km_per_s": 3.9, "lifetime_ps": 29, "percent_of_heat": 1.3}], "heat_capacity_weighted_anharmonic_linewidth_percent_of_frequency": 2.4, "cubic_forces_at_classical_thermal_displacements_percent_of_harmonic": 19, "four_phonon_percent_of_heat_carrying_phonons_scattering": 6, "tunnelling_percent_of_conductivity": 8}, "structure": {"cell": {"a": 4.689, "b": 5.599, "c": 5.038, "beta": 93.11}, "sites": [["Mg", "2e", 0, 0.1525, 0.25], ["Te", "2f", 0.5, 0.6662, 0.25], ["O", "4g", 0.24, 0.1229, 0.5949], ["O", "4g", 0.2818, 0.395, 0.0665]], "relaxed_in": "r²SCAN", "starting_structure": "a calculated one from the Materials Project"}, "ground_state": {"method": "r²SCAN", "program": "dft", "energy_above_hull_meV_per_atom": 0, "magnetic_order": "none"}, "notes_on_the_results": {"notes": ["The direction of the lowest principal value lies along b.", "The conductivity would be 6% higher without four-phonon scattering, and unchanged in the relaxation-time approximation.", "Our own correction for the longest sound waves, which phono3py's mesh samples poorly, gives 12% of the conductivity.", "The grains' walls are taken to scatter every phonon. The conductivity in grains includes 0.49 W/(m K) of tunnelling, which was calculated again with the walls' scattering added to the modes' widths. The values by axis within one grain include tunnelling.", "Tunnelling isn't calculated again for the mean values without four-phonon scattering and with one isotope of each element, but is held at 0.49 W/(m K).", "By the fitted force constants, the lowest optical mode at Γ is 165 cm⁻¹, moving the atoms mostly along a, with 72% of its kinetic energy on Te and 25% on O (18% on O1); and the lowest mode of the waves that double the cell, at q = (0, 1/2, 0), is 94 cm⁻¹, moving the atoms mostly along c, with 77% of its kinetic energy on Te and 21% on O (17% on O2). A mode can be low because its atoms are heavy, so these shares needn't show which atom is held most loosely.", "A separate calculation of its harmonic spectrum, by frozen waves, found no imaginary mode at its own wavevectors."]}, "run_times": {"this_property": ["Drawing of randomly displaced supercells: 2 s on 4 vCPUs (AMD EPYC).", "r²SCAN single point, 40 runs: from 5 s (48 atoms, 12 k-points) to 13 s (60 atoms, 2×2×2 k-mesh) on 16 vCPUs, summing to 5.6 min.", "r²SCAN single point, 82 runs: from 5 s (36 atoms, 2×2×2 k-mesh) to 47 s (36 atoms, 12 k-points) on 4 vCPUs, summing to 22 min.", "r²SCAN DFPT permittivity and Born charges with their ground state (12 atoms, 108 k-points, further k-points of its own for the field's response): 20 s on 4 vCPUs (AMD EPYC 9R45).", "phono3py and FourPhonon, phonon Boltzmann transport with three-phonon scattering and randomly sampled four-phonon processes, after a fit of force constants to given forces (12 atoms, 729 three-phonon q-points): 7.1 min on 16 vCPUs (AMD EPYC).", "Together these used 4.8 vCPU-hours."]}}